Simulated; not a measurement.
{"formula": "NaUVO5", "space_group": "C2/c", "property": "electric field gradients and quadrupole couplings", "method": {"name": "r²SCAN+U (U = 1 eV on uranium and 1 eV on V)", "program": "dft", "known_error": "In our tests on 74 crystals, none a known magnet or with a U, 83 quadrupole couplings lay typically 10% from the measured ones, but small ones can be far off, and in four salts with nearly degenerate d orbitals Fe's Mössbauer splittings were mostly 1.6 to 3 times too large."}, "notes": ["The gradients are for atoms at rest. Vzz is the tensor's principal value of largest size. A coupling is the size of eQVzz/h, for the isotope's tabulated quadrupole moment Q (Stone, IAEA, INDC(NDS)-0833, 2021). A site's number counts its element's sites in the structure's order.", "Spin–orbit coupling is left out, which can move the gradients at and beside U. In our tests it moved some heavy elements' by next to nothing, and Bi's in Bi₂Se₃ by over half.", "The gradients are those of the magnetic state, whose order, uneven filling of the orbitals or slight distortion can give a site a gradient or an asymmetry that the structure's symmetry forbids. Where it makes a site's atoms differ, the largest is given. An NQR line leaves out the hyperfine field of that order, which would split it.", "The remaining notes are on the crystal's structure and ground state.", "The ground state's moments on uranium are the spins alone, without the orbital moments that spin–orbit coupling brings. The real moments on uranium, and their order, may be quite different, or they may vanish.", "In our tests on oxides, the gap in r²SCAN with a U missed measured ones by 0.5 eV on average, and was about as often too wide as too narrow.", "r²SCAN+U can choose the wrong magnetic order, or give one to a crystal that really has none."], "caution": "Some of these results are doubtful; see the notes after them.", "values": {"sites": {"Na": {"Vzz_1e21_V_per_m2": 1.41, "asymmetry": 0.51, "Vzz_axis": "at 90° to its shortest bond (to O)", "isotope": "23Na", "quadrupole_coupling_size_MHz": 3.54, "highest_NQR_line_MHz": 1.85}, "U": {"Vzz_1e21_V_per_m2": null}, "V": {"Vzz_1e21_V_per_m2": -5.08, "asymmetry": 0.11, "isotope": "51V", "quadrupole_coupling_size_MHz": 6.38, "highest_NQR_line_MHz": 1.37}, "O1": {"Vzz_1e21_V_per_m2": 1.48, "asymmetry": 0.82, "isotope": "17O", "quadrupole_coupling_size_MHz": 0.917, "highest_NQR_line_MHz": 0.25}, "O2": {"Vzz_1e21_V_per_m2": 2.07, "asymmetry": 0.47, "isotope": "17O", "quadrupole_coupling_size_MHz": 1.28, "highest_NQR_line_MHz": 0.369}, "O3": {"Vzz_1e21_V_per_m2": 2.14, "asymmetry": 0.96, "isotope": "17O", "quadrupole_coupling_size_MHz": 1.32, "highest_NQR_line_MHz": 0.352}}}, "structure": {"cell": {"a": 6.991, "b": 9.421, "c": 7.837, "beta": 112.94}, "sites": [["Na", "4e", 0, 0.3335, 0.25], ["U", "4a", 0, 0, 0], ["V", "4e", 0, 0.6785, 0.25], ["O", "4e", 0, 0.0845, 0.25], ["O", "8f", 0.1074, 0.2058, 0.6294], ["O", "8f", 0.1747, 0.4388, 0.9141]], "relaxed_in": "r²SCAN+U (U = 1 eV on uranium and 1 eV on V)", "starting_structure": "a calculated one from the Alexandria database"}, "ground_state": {"method": "r²SCAN+U", "program": "dft", "energy_above_hull_meV_per_atom": 57, "magnetic_order": "ferromagnetic"}, "notes_on_the_results": {"notes": ["In 10²¹ V/m², Vzz comes out as +11.0 (asymmetry 0.91) at U. That isn't given as a value, since the f shell may be partly filled, and this calculation can't be relied on for which of its orbitals are filled.", "Where the asymmetry is near 1, Vzz's sign and axis say little.", "The remaining notes are on the crystal's structure and ground state.", "The electrons with a U may settle in several states, and this is the lowest that a search found in this cell."]}, "run_times": {"this_property": ["r²SCAN+U single point with electric field gradients (16 atoms, 192 k-points, spin-polarised): 68 s on 16 vCPUs (Intel Xeon)."]}}